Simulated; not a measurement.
{"formula": "CoGeAs", "space_group": "P2_1/c", "property": "Bader charges", "method": {"name": "r²SCAN, with Bader's analysis of the density", "program": "our DFT code", "known_error": "In our tests on over 100 crystals, our DFT code's and VASP's mean charges of an element differed by 0.01 e in the median, and by about 0.3 e at most, in perchlorates, where our DFT code's match a calculation with all the electrons."}, "notes": ["A Bader charge is not an oxidation state: in a salt it's usually smaller, and in an alloy it also counts how the atoms share the space.", "Our own script averages the atoms' charges, and gives any maximum of the density on a bond between two like atoms of a non-metal or metalloid to those atoms.", "Electrons between the atoms, as in an electride, count as an atom's unless the density has a maximum there.", "The remaining notes are on the crystal's structure and ground state.", "r²SCAN puts the magnetic metals Cr, Fe and Co too low in energy beside many of their compounds, so one that has been made can seem unstable, most of all where that element is among its competing phases.", "r²SCAN can give a metal moments that are too large, or that the real one lacks, and can choose the wrong order."], "caution": "The crystal's structure or ground state is in some doubt; see the notes after the results.", "structure": {"cell": {"a": 5.633, "b": 5.905, "c": 6.122, "beta": 117.31}, "sites": [["Co", "4e", 0.2435, 0.0084, 0.4976], ["Ge", "4e", 0.3417, 0.6423, 0.6832], ["As", "4e", 0.1602, 0.124, 0.8208]], "relaxed_in": "r²SCAN", "starting_structure": "a calculated one from the Alexandria database"}, "values": {"mean_charges_e": {"Co": -0.01, "Ge": 0.27, "As": -0.26}, "mean_basin_volumes_Å3": {"Co": 11.6, "Ge": 15.6, "As": 18.0}}, "ground_state": {"method": "r²SCAN", "program": "our DFT code", "energy_above_hull_meV_per_atom": 60, "magnetic_order": "antiferromagnetic", "kind_of_order_is_decided_in_this_method": false}, "notes_on_the_results": {"notes": ["The remaining notes are on the crystal's structure and ground state.", "The magnetic order is undecided, since the lowest states are too close to rank with confidence."]}, "run_times": {"this_property": ["Our DFT code, r²SCAN single point with Bader charges (12 atoms, 490 k-points, spin-polarised): 1.8 min on 16 vCPUs (AMD EPYC)."]}}